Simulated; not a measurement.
{"formula": "K3Yb(PO4)2", "space_group": "C2/m", "property": "orbital make-up of the electronic states", "method": {"name": "r²SCAN, with Löwdin's projections of the states", "program": "our DFT code", "known_error": "In our tests on 61 crystals, our DFT code and VASP agreed within 0.05 eV on a centre and 1 point on a share nine times in ten, but another choice of orbitals often changes a share by 10 to 60% of itself, and typically moves a centre by 0.1 eV, or by 0.3 for an early metal's d and 0.7 for a metal's p."}, "notes": ["Our DFT code projects the states on free atoms' orbitals, made orthogonal by Löwdin's method, and our own script averages over energy, so counts and shares are approximate.", "A shell's centre is the mean energy of the middle 80% of its filled states, over all its element's atoms, and its marks are the means around their 10% and 90% points. Its count includes its share of the bonds, so a formally empty shell has one too.", "What a shell has below the lowest energy that is counted, as in the 2s bands of N, O and F, is left out, so its count can be short.", "Energies are from the valence-band top, and states are counted down to −12 eV, or −17 for K 3p. A shell may have gaps between its marks, so its centre is a mean and needn't be a level. Weight in a distant band can pull a mark far out, and the centre too.", "The shares of the highest filled and the lowest empty state are means over any states that are degenerate with them. Those within 0.3 eV can differ, since a flatter band nearby can outweigh that state.", "The rest of the states lies in shells that aren't named, such as most elements' outer s, or in no orbital, as between the atoms. Most metals' empty p shells aren't projected on, so their neighbours' counts and shares take in part of that weight.", "The d shell of Yb is wide enough to take in part of the neighbours' states, so its weight in the filled states can be too high.", "These states are calculated without spin–orbit coupling, which would split Yb 4f.", "The remaining notes are on the crystal's structure and ground state.", "r²SCAN binds trivalent Yb too weakly, by about 0.6 eV for each Yb atom beyond its usual error, and divalent YbCl₂ by 0.4, in our tests against measurement. It also puts Yb's filled 4f levels too high, which narrows the gap of a compound of divalent Yb or closes it.", "Beside the open 4f shell of trivalent Ce, Eu or Yb, the gap in r²SCAN usually opens at the 4f levels, and was 4 to 8 times too narrow in our tests on five oxides.", "With spin–orbit coupling a gap in r²SCAN is usually too narrow, so it needn't be nearer the real one than the gap without.", "r²SCAN can choose the wrong magnetic order, or give one to a crystal that really has none."], "caution": "The crystal's structure or ground state is in some doubt; see the notes after the results.", "values": {"filled_shells": {"K 3p": {"electrons_per_atom": 6.0, "centre_eV": -11.8, "lower_mark_eV": -12.2, "upper_mark_eV": -11.6}, "Yb 5d": {"electrons_per_atom": 1.2, "centre_eV": -3.8, "lower_mark_eV": -7.3, "upper_mark_eV": -1.3}, "Yb 4f": {"electrons_per_atom": 13.0, "centre_eV": -1.34, "lower_mark_eV": -2.5, "upper_mark_eV": -0.3}, "P 3p": {"electrons_per_atom": 1.1, "centre_eV": -4.94, "lower_mark_eV": -5.8, "upper_mark_eV": -2.8}, "O 2p": {"electrons_per_atom": 5.1, "centre_eV": -2.63, "lower_mark_eV": -5.9, "upper_mark_eV": -0.5}}, "shares_within_0.3_eV_of_the_valence_band_top_percent": {"Yb 4f": 51, "O 2p": 48, "the rest": 1}, "shares_within_0.3_eV_of_the_conduction_band_bottom_percent": {"Yb 4f": 91, "O 2p": 8, "the rest": 1}, "shares_of_the_highest_filled_state_percent": {"Yb 4f": 51, "O 2p": 48, "the rest": 1}, "shares_of_the_lowest_empty_state_percent": {"Yb 4f": 95, "O 2p": 4, "the rest": 1}, "other_spins_edge_below_the_valence_band_top_eV": 0.23, "other_spins_edge_above_the_conduction_band_bottom_eV": 4.6, "top_and_bottom_have_opposite_spins": false}, "structure": {"cell": {"a": 9.506, "b": 5.577, "c": 7.804, "beta": 91.08}, "sites": [["K", "2a", 0, 0, 0], ["K", "4i", 0.3114, 0, 0.2433], ["Yb", "2c", 0, 0, 0.5], ["P", "4i", 0.3461, 0, 0.7253], ["O", "4i", 0.2178, 0, 0.6009], ["O", "4i", 0.2977, 0, 0.9089], ["O", "8j", 0.0623, 0.2742, 0.3096]], "relaxed_in": "r²SCAN", "starting_structure": "a guess, made by putting other elements into another crystal's structure, and relaxing or resizing it with learned potentials"}, "ground_state": {"method": "r²SCAN", "program": "our DFT code", "energy_above_hull_meV_per_atom": 6, "magnetic_order": "ferromagnetic", "kind_of_order_is_decided_in_this_method": false}, "notes_on_the_results": {"notes": ["The highest energy at which K 3p holds most of the states is −11.55 eV, and the next band begins 3.45 eV above that.", "The remaining notes are on the crystal's structure and ground state.", "The crystal lies 6 meV per atom above another structure of this formula, one built by analogy with a form of K₃TmP₂O₈, in space group P2_1/m.", "The magnetic order is undecided, since the lowest states are too close to rank with confidence.", "The gap depends on the order: in r²SCAN and on the same k-points, another state, with opposed spins and no net moment, has a gap that is 0.09 eV wider."]}, "run_times": {"this_property": ["Our DFT code, r²SCAN single point with density of states (14 atoms, 144 k-points, 1,008-point k-mesh for the density of states, spin-polarised): 2.2 min on 16 vCPUs (Intel Xeon)."]}}